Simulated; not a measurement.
{"formula": "RaMn2Am2O7", "space_group": "I4/mmm", "property": "relaxed structure and formation energy", "method": {"name": "r²SCAN+U (U = 1.7 eV on Mn)", "program": "dft", "known_error": "On oxides and halides with a U in our tests, it missed measured formation enthalpies by 0.03 eV per atom and volumes by 1% on average."}, "notes": ["DFT took every step of the relaxation. No distortion of lower symmetry was looked for, except any that an order of spins or orbitals brings, so the crystal may be unstable against one.", "The hull is built from a list of measured and predicted phases of these elements, in the same method. Most of those were relaxed by a learned potential and then loosely by DFT, which in a few left the potential's cell as it was.", "The energies of the metals with a U, and of O₂, F₂ and Cl₂, each have a shift that is fitted to measured formation enthalpies.", "The density takes Am's mass number as 243.", "The states at the Fermi level are averaged over about 0.1 eV.", "A label such as O1 counts that element's sites, in the structure's order.", "Nearly all the compounds of Am and Ra from which the hull is built are copies of like elements' compounds, so a missing competing phase is likelier than usual.", "A partly filled 5f shell has several states in r²SCAN, and a calculation can end in one that is up to 0.1 eV per atom above the lowest, with another gap and another ranking of the magnetic orders. In our tests against measurement, r²SCAN bound trivalent americium too weakly, by about 0.8 eV for each Am atom, and tetravalent by 0.4. So it can make americium divalent where it really isn't.", "The moments on americium are the spins alone, without the orbital moment. In trivalent americium, the usual kind, the orbital moment cancels the spin, so americium may really have no moment.", "Radium and americium have no stable isotopes, so this crystal is radioactive.", "r²SCAN puts the filled 5f levels of americium too high and the empty ones too low, which can close a gap.", "r²SCAN+U can choose the wrong magnetic order, or give one to a crystal that really has none."], "caution": "Some of these results are doubtful; see the notes after them.", "structure": {"cell": {"a": 3.94, "c": 20.417}, "sites": [["Ra", "2a", 0, 0, 0], ["Mn", "4e", 0, 0, 0.3979], ["Am", "4e", 0, 0, 0.1822], ["O", "2b", 0, 0, 0.5], ["O", "4e", 0, 0, 0.2944], ["O", "8g", 0, 0.5, 0.1099]], "relaxed_in": "r²SCAN+U (U = 1.7 eV on Mn)", "before_relaxation": {"source": "a guess, made by putting other elements into another crystal's structure, with its cell estimated from like compounds, by learned potentials and a fit to DFT's volumes", "space_group": "I4/mmm", "cell": {"a": 3.881, "c": 20.51}, "sites": [["Ra", "2a", 0, 0, 0], ["Mn", "4e", 0, 0, 0.3986], ["Am", "4e", 0, 0, 0.1828], ["O", "2b", 0, 0, 0.5], ["O", "4e", 0, 0, 0.2925], ["O", "8g", 0, 0.5, 0.1104]]}}, "values": {"formation_energy_eV_per_atom": -2.706, "energy_above_hull_meV_per_atom": 77, "band_gap_eV": 0.0, "states_at_fermi_level_per_eV_per_atom": 0.2, "unenhanced_sommerfeld_coefficient_mJ_per_K2_per_mol_of_atoms": 0.48, "density_g_per_cm3": 9.78, "volume_Å3_per_atom": 13.21, "magnetic_order": "antiferromagnetic", "kind_of_order_is_decided_in_this_method": null, "net_moment_μB_per_formula_unit": 0.0, "formation_energy_with_spin_orbit_eV_per_atom": -2.728, "band_gap_with_spin_orbit_eV": 0.0, "states_at_fermi_level_with_spin_orbit_per_eV_per_atom": 0.3, "dimensions_of_bonding": 3, "is_polar": false, "nearest_neighbours_Å": {"Mn–O": 1.98, "Am–O": 2.29, "Ra–O": 2.79}, "neighbours": {"Ra": "12 O (4 at 2.79 and 8 at 2.99 Å) [RaO₁₂ cuboctahedron]", "Mn": "6 O (4 at 1.98, 1 at 2.09 and 1 at 2.11 Å) [MnO₆ octahedron, angles 85 to 95°]", "Am": "9 O (1 at 2.29, 4 at 2.46 and 4 at 2.83 Å)", "O1": "2 Mn at 2.09 Å (180° apart) and 4 Ra at 2.79 Å", "O2": "1 Mn at 2.11 Å and 5 Am (1 at 2.29 and 4 at 2.83 Å)", "O3": "2 Mn at 1.98 Å (171° apart), 2 Am at 2.46 Å and 2 Ra at 2.99 Å"}, "shortest_distances_of_other_pairs_Å": {"Mn–Am": 3.23, "Ra–Mn": 3.48, "Ra–Am": 3.72, "Am–Am": 3.93, "Ra–Ra": 3.94, "Mn–Mn": 3.94}, "lowest_mixture_of_other_formulas": [{"formula": "RaMn2AmO5", "space_group": "P4/mmm", "share_of_atoms": 0.6, "formation_energy_eV_per_atom": -2.638, "structure_is_by_analogy": true}, {"formula": "Am9O16", "space_group": "P-1", "share_of_atoms": 0.278, "formation_energy_eV_per_atom": -3.286, "structure_is_by_analogy": true}, {"formula": "RaMnO3", "space_group": "P6_3/mmc", "share_of_atoms": 0.083, "formation_energy_eV_per_atom": -2.487, "structure_is_by_analogy": true}, {"formula": "Mn3O4", "space_group": "I4_1/amd", "share_of_atoms": 0.039, "formation_energy_eV_per_atom": -2.061}], "energy_above_that_mixture_meV_per_atom": 77}, "notes_on_the_results": {"notes": ["The values with spin–orbit coupling rest on a further run, with no atom moved and the spins started along c. All the others leave it out. With Pa to Cm we haven't tested the coupling's effect on the formation energy against measurement, and it can differ much between functionals and between programs. The coupling's change in the states at the Fermi level is only rough, above all near a band's edge, since its tetrahedra aren't corrected for the bands' curvature. The states vary steeply with energy near the Fermi level, so their average can be far from the density at that level itself.", "Through its 12 O, Ra shares faces with 4 Ra, 8 Mn and 2 Am, and corners with 4 Ra and 8 Am. Through its 6 O, Mn shares faces with 4 Ra and 4 Am, and corners with 5 Mn (Mn–O–Mn 171 to 180°) and 1 Am. Through its 9 O, Am shares faces with 1 Ra, 4 Mn and 4 Am, edges with 4 Am, and corners with 4 Ra, 1 Mn and 4 Am.", "The formation energy is relative to bcc Ra, Mn's fitted energy, distorted double hcp Am (antiferromagnetic in r²SCAN, unlike the real metal) and O₂'s fitted energy.", "Another structure of this formula, one built by analogy with a form of BaEu₂Mn₂O₇, in space group Cmcm, lies 14 meV per atom below the crystal. That structure has a formation energy of −2.720 eV per atom and 13.4 Å³ per atom, and is listed with 24 atoms in its primitive cell. On its own mesh of k-points, that structure's gap is zero in r²SCAN+U (a full calculation may find another magnetic order, and a gap that differs by about 1 eV).", "The relaxed crystal is itself among the listed phases, one built by analogy with a form of BaNd₂Mn₂O₇.", "The Mn ions lie on a symmetry axis and, by a rough count from the net moment, may have their d level partly filled, and no run started from a Jahn–Teller distortion that alternates from ion to ion. So r²SCAN+U could have missed a gap that needs such a distortion, or an order of the orbitals or charges.", "Occupations of the d shells' natural orbitals, out of 1 for each spin, with U = 1.7 eV on Mn: Mn, majority 0.99 × 3, 0.81, 0.70 and minority 0.19, 0.17, 0.08, 0.07 × 2.", "The electrons with a U may settle in several states, and this is the lowest that a search found in this cell.", "The crystal comes out as a metal with its U, which suits insulators: a U favours moments, and an order of charges or orbitals that would open a gap can be missed.", "In r²SCAN+U, opposed spins were also started from a structure in which octahedra of Mn had been given a Jahn–Teller distortion. Of those five starts, the lowest that still had large spins opposed to each other relaxes to a state that is ferrimagnetic, and lies 6.6 meV per Mn or Am atom above the ground state.", "r²SCAN+U can leave a compound of trivalent Mn without a gap, and in another magnetic order, where the real one is an insulating antiferromagnet."]}, "run_times": {"relaxation_and_ground_state": ["r²SCAN+U single point, 19 runs (spin-polarised): from 22 s (24 atoms, 25 k-points, light settings) to 2.2 min (12 atoms, 128 k-points, light settings) on 4 vCPUs (Intel Xeon), summing to 19 min.", "r²SCAN+U single point, 18 runs (spin-polarised): from 18 s (24 atoms, 100 k-points, light settings) to 6.6 min (24 atoms, 64 k-points, light settings) on 16 vCPUs, summing to 19 min.", "r²SCAN+U search for the lowest filling of the orbitals, 2 runs (spin-polarised, light settings): 28 s (24 atoms, 16 k-points) and 2.9 min (12 atoms, 25 k-points) on 4 vCPUs (Intel Xeon).", "r²SCAN+U relaxation, 5 runs (spin-polarised): from 87 s (24 atoms, 128 k-points, 8 steps) to 15 min (24 atoms, 128 k-points, 13 steps) on 16 vCPUs, summing to 27 min.", "r²SCAN+U single point with band energies (24 atoms, 392 k-points, bands at 96 k-points, spin-polarised): 61 s on 16 vCPUs (AMD EPYC).", "r²SCAN+U single point with density of states (24 atoms, 98 k-points, 784-point k-mesh for the density of states, spin-polarised): 38 s on 16 vCPUs (Intel Xeon).", "r²SCAN+U+SOC single point with density of states (24 atoms, 98 k-points, 784-point k-mesh for the density of states): 9.9 min on 16 vCPUs (AMD EPYC).", "Together these used 17 vCPU-hours."]}}